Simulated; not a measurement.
{"title": "GaCl₃(g) → GaCl₂* + Cl*, at two bonded surface atoms (bare In and bare P) on InP(111)A-2×2", "sort": "dissociative adsorption", "process": "epitaxy on InP from the vapour, or its doping, pretreatment or contamination", "equation": "GaCl₃(g) → GaCl₂* + Cl*", "surface": "InP(111)A-2×2: one In vacancy in each 2×2 unit. It is clean. The site is two bonded surface atoms (In and P), which are bare. In the equation, * marks a group on the surface.", "molecules": ["gallium trichloride"], "series": [{"series": "dissociative adsorption, as the face changes (reaction: GaCl₃(g) → GaCl₂* + Cl*; crystal: InP; cover of the other sites: none)", "what_changes": "the face", "here": "(111)A-2×2, at two bonded surface atoms (bare In and bare P)"}, {"series": "dissociative adsorption, as the reaction changes (crystal: InP; face: (111)A-2×2; cover of the other sites: none; at two bonded surface atoms (bare In and bare P))", "what_changes": "the reaction", "here": "GaCl₃(g) → GaCl₂* + Cl*"}, {"series": "dissociative adsorption, as the crystal changes (reaction: GaCl₃(g) → GaCl₂* + Cl*; face: (111)A-2×2; cover of the other sites: none; site: two bonded surface atoms)", "what_changes": "the crystal", "here": "InP, at two bonded surface atoms (bare In and bare P)"}], "method": {"slab": "The slab has 8 atomic layers, and was built at the bulk's r²SCAN+rVV10 lattice constants. Its lowest two layers are held, as is the underside's ending of H on three dangling bonds in four. The top's reconstruction and cover were chosen, and weren't tested against others. For this record DFT relaxed all but the 33 held atoms of the slab's 102 (In₄₅P₄₈H₉), in a periodic cell of 14.42 by 14.42 Å at 60° (1.80 nm²) that is 27.5 Å high.", "dft": "Plane-wave PAW DFT in our DFT code, with a cutoff of 510 eV (around which the plane waves fade out), a 2×2 mesh of k-points shifted from Γ by 0.5 and 0.5 of a step, Gaussian smearing of 0.02 eV and a dipole correction. Each gas is one molecule in a box, at the same cutoff. Structures were converged on r²SCAN+rVV10's own forces, to 0.03 eV/Å unless a doubt says otherwise, by our optimiser, in which a learned potential only chooses the next point. Each energy is then a single point with a search for lower electronic states, magnetic ones included. The values in HSE06-D3(BJ), rev-vdW-DF2, RPBE and ωB97M-V are such single points on r²SCAN+rVV10's structures, and not those methods' own minima or saddles. RPBE has no dispersion term, so can put a state that dispersion binds, as it does a large adsorbed molecule, far too high.", "search": "Paths were searched with the potential PET-MAD (PET-MAD-S 1.6, learned from r²SCAN without spin), with D3(BJ) added. From 2 choices of reacting atoms it relaxed 111 poses with the bonds half made, tried to climb from 18 of them to saddles, and drove the bonds from 10 other starts, and found 16 paths, repeats included. The choices were of these sorts: GaCl₂ goes to the In atom and Cl to the P atom; GaCl₂ goes to the P atom and Cl to the In atom. One of the lowest paths was then tried in DFT. Each saddle has a negative curvature in DFT, and was followed down on both sides. A lower path, or another reaction altogether, may exist. Any barrier between the gas and the path's start wasn't searched for in DFT.", "zero_point_terms": "They are harmonic, from the vibrations of 10 atoms at and around the reacting bonds, with all the others held. Each is for r²SCAN+rVV10's own states, and needn't suit a method whose value is between others.", "warnings": "The optimiser's points go through the program's interface for dynamics, which can warn of a trajectory's energy whenever the search jumps to an unrelated structure. A real change of electronic state at a given structure shows against its single point, and is then listed as a doubt."}, "known_errors": ["This sort of step missed our check against measurements. Against 3 measured activation energies of hydrides' and HCl's sticking on Si(001) and Ge(001), with zero-point terms added and the lowest of our mechanisms for each, r²SCAN+rVV10 was off by 0.33 eV on average (98% of their mean size), and too low in each. On the same structures the error was 0.26 eV (77%) in HSE06-D3(BJ), 0.21 eV (62%) in rev-vdW-DF2, 0.19 eV (57%) in RPBE. An apparent activation energy of sticking is only a rough measure of the saddle's energy from the gas.", "In 94 random steps of this kind, a second search with two to four times the tries found a path more than 0.1 eV lower, or one with no barrier, in 6, where barriers averaged 1.0 eV. Six slower ones hadn't ended, and neither search can find a mechanism that wasn't among its routes.", "On our structures, mostly of non-metals, VASP's single points repeated 133 of r²SCAN+rVV10's barriers to 0.008 eV on average (1% of their mean size), and 159 reaction energies to 0.012 eV (1%). A finer k-mesh moved such values by under 0.01 eV on average (under 1%), and by 0.17 eV at most.", "Energies are electronic ones, extrapolated to no smearing, with no zero-point, thermal or entropy terms and no spin–orbit coupling. They hold for this slab and coverage, and the slab's size wasn't varied for this case."], "doubts": ["Some of these results are doubtful; see the notes after them."], "reacting_bonds": {"site_and_mechanism": "GaCl₂ goes to the P atom and Cl to the In atom", "bonds_to_form": ["Ga103–P13", "Cl104–In4"], "bonds_to_break": ["Ga103–Cl104"]}, "outcome": "One saddle was found on the path.", "values": [{"quantity": "barrier", "definition": "The energy of the saddle less that of the path's start.", "eV": {"r²SCAN+rVV10": 0.13, "HSE06-D3(BJ)": 0.11, "rev-vdW-DF2": 0.11, "RPBE": 0.2, "ωB97M-V": 0.2}, "agreement": "The slab's 4 methods with dispersion span 0.09 eV, or 69% of r²SCAN+rVV10's value.", "zero_point_term_to_add_eV": {"r²SCAN+rVV10": -0.01}}, {"quantity": "saddle's energy from the gas", "definition": "The energy of the saddle less that of the reactants apart. It's negative where the saddle lies below the gas's level.", "eV": {"r²SCAN+rVV10": -2.06, "HSE06-D3(BJ)": -2.25, "rev-vdW-DF2": -1.76, "RPBE": -0.8, "ωB97M-V": -2.0}, "agreement": "The slab's 4 methods with dispersion agree on the sign, and span 0.49 eV, or 24% of r²SCAN+rVV10's value. RPBE, without dispersion, has the same sign as r²SCAN+rVV10.", "zero_point_term_to_add_eV": {"r²SCAN+rVV10": 0.01}}, {"quantity": "reverse barrier, with further reactions"}, {"quantity": "adsorption energy", "definition": "The energy of the path's start less that of the reactants apart. It's negative where the gas binds, before it reacts. Only places near the reacting sites were searched.", "eV": {"r²SCAN+rVV10": -2.19, "HSE06-D3(BJ)": -2.36, "rev-vdW-DF2": -1.87, "RPBE": -1.0, "ωB97M-V": -2.2}, "agreement": "The slab's 4 methods with dispersion agree on the sign, and span 0.49 eV, or 22% of r²SCAN+rVV10's value. RPBE, without dispersion, has the same sign as r²SCAN+rVV10.", "zero_point_term_to_add_eV": {"r²SCAN+rVV10": 0.03}}, {"quantity": "reaction energy, with further reactions"}, {"quantity": "reaction energy to the lowest product found"}], "rate_constants": {"about": "log₁₀ of rates in s⁻¹ over one saddle at one site, by harmonic transition-state theory. Each takes its method's energies, and r²SCAN+rVV10's quantum vibrations of the atoms that the zero-point terms cover, with those under 50 cm⁻¹ raised to that. The spread is that of the methods with dispersion. It isn't the whole error, since tunnelling, other paths, anharmonic motion and the other atoms' entropy are left out. None is given where a barrier is too low for the theory, or from a molecule that the method binds by under 3kT. They haven't been checked against measurements, and aren't rates of growth or etching.", "tables": [{"of": "From the path's start over the saddle. The molecule can desorb instead, so this doesn't rank gases by how readily they react.", "rates": [{"celsius": 400, "log10_per_second": {"r²SCAN+rVV10": 11.5, "HSE06-D3(BJ)": 11.7, "rev-vdW-DF2": 11.7, "RPBE": 11.0, "ωB97M-V": 11.0}, "spread_in_decades": 0.7}, {"celsius": 550, "log10_per_second": {"r²SCAN+rVV10": 11.7, "HSE06-D3(BJ)": 11.8, "rev-vdW-DF2": 11.8, "RPBE": 11.3, "ωB97M-V": 11.3}, "spread_in_decades": 0.5}, {"celsius": 700, "log10_per_second": {"r²SCAN+rVV10": 11.8, "HSE06-D3(BJ)": 11.9, "rev-vdW-DF2": 11.9, "RPBE": 11.4, "ωB97M-V": 11.4}, "spread_in_decades": 0.5}]}]}, "states": {"about": "All of these are r²SCAN+rVV10's, unless a key names another method. An atom's number is its place in the cell, and a bonded neighbour is any atom within about 1.3 times the sum of the covalent radii, which at a saddle can be a mere contact. Energies count from the surface before the step, with any arriving gas far away. An imaginary wavenumber is from DFT's curvature along a direction that the optimiser's model gave, so its size is a lower limit. A slab's gap and edges are those of the whole thin slab at its k-points, surface states and underside included, so they aren't the material's own. Those points omit Γ, so they can overstate even the slab's gap, and serve only to compare states. Where a molecule has no bound empty level, its LUMO is a state of its box. The dipole is the whole cell's, and is positive where its positive end is on top.", "in_order": [{"state": "the surface before the step", "is": "a minimum", "bonded_neighbours_Å": {"In4": "P13 2.50, P17 2.50, P14 2.59", "P13": "In4 2.50, In3 2.50, In25 2.60"}, "bader_charges_e": {"In4": 0.82, "P13": -0.75}, "gap_eV": {"r²SCAN+rVV10": 1.49, "HSE06-D3(BJ)": 1.88}, "band_edges_from_the_vacuum_eV": {"r²SCAN+rVV10": {"highest_filled": -4.51, "lowest_empty": -3.01}, "HSE06-D3(BJ)": {"highest_filled": -4.69, "lowest_empty": -2.81}}, "dipole_e_Å": 0.15}, {"state": "the arriving gas", "is": "a molecule of GaCl₃", "lengths_Å": {"Ga103–Cl104": 2.1}, "bonded_neighbours_Å": {"Ga103": "Cl104 2.10, Cl105 2.10, Cl106 2.10", "Cl104": "Ga103 2.10"}, "bader_charges_e": {"Ga103": 1.61, "Cl104": -0.54}, "homo_lumo_gap_eV": {"r²SCAN+rVV10": 5.66, "HSE06-D3(BJ)": 6.6}}, {"state": "the path's start", "is": "a minimum", "energy_eV": -2.19, "lengths_Å": {"Ga103–P13": 2.32, "Cl104–In4": 2.68, "Ga103–Cl104": 2.31}, "bonded_neighbours_Å": {"In4": "P17 2.50, P13 2.55, P14 2.57, Cl104 2.68", "P13": "Ga103 2.32, In4 2.55, In3 2.55, In25 2.60", "Ga103": "Cl106 2.14, Cl104 2.31, Cl105 2.31, P13 2.32", "Cl104": "Ga103 2.31, In4 2.68"}, "bader_charges_e": {"In4": 1.0, "P13": -0.93, "Ga103": 1.43, "Cl104": -0.62, "sum over the atoms from the gas": -0.4}, "gap_eV": {"r²SCAN+rVV10": 1.54, "HSE06-D3(BJ)": 1.94}, "dipole_e_Å": -0.45, "other_bonds_since_the_reactants": "In3–Cl105 formed"}, {"state": "the saddle", "is": "a saddle", "energy_eV": -2.06, "lengths_Å": {"Ga103–P13": 2.34, "Cl104–In4": 2.6, "Ga103–Cl104": 2.48}, "angles_deg": {"Cl104–Ga103–P13": 89, "Ga103–Cl104–In4": 91}, "imaginary_wavenumber_per_cm": 42, "bonded_neighbours_Å": {"In4": "P17 2.53, P13 2.54, P14 2.56, Cl104 2.60", "P13": "Ga103 2.34, In25 2.53, In4 2.54, In3 2.54", "Ga103": "Cl106 2.17, Cl104 2.48, Cl105 2.50, P13 2.34, P11 2.94", "Cl104": "Ga103 2.48, In4 2.60"}, "bader_charges_e": {"In4": 1.03, "P13": -0.89, "Ga103": 1.36, "Cl104": -0.64, "sum over the atoms from the gas": -0.51}, "gap_eV": {"r²SCAN+rVV10": 1.53, "HSE06-D3(BJ)": 1.92}, "dipole_e_Å": -0.59, "other_bonds_since_the_reactants": "In3–Cl105 and P11–Ga103 formed"}, {"state": "the path's end", "is": "a minimum", "energy_eV": -2.89, "lengths_Å": {"Ga103–P13": 2.35, "Cl104–In4": 2.37, "Ga103–Cl104": 4.62}, "bonded_neighbours_Å": {"In4": "Cl104 2.37, P17 2.54, P13 2.58, P14 2.61", "P13": "Ga103 2.35, In25 2.54, In4 2.58, In3 2.58", "Ga103": "Cl106 2.17, P13 2.35, P21 2.41, P11 2.41", "Cl104": "In4 2.37"}, "bader_charges_e": {"In4": 1.12, "P13": -0.93, "Ga103": 1.15, "Cl104": -0.63, "sum over the atoms from the gas": -0.72}, "gap_eV": {"r²SCAN+rVV10": 1.51, "HSE06-D3(BJ)": 1.91}, "dipole_e_Å": -1.18, "other_bonds_since_the_reactants": "In3–Cl105, P11–Ga103 and P21–Ga103 formed, and Ga103–Cl105 parted"}]}, "structures": {"about": "Positions in Å of the reacting groups and the atoms that hold them, with the vacuum along +z. The slab is periodic in its plane, so two bonded atoms may be printed a cell apart. The minima and saddles are r²SCAN+rVV10's.", "the path's start": "In3 13.31 2.24 18.03; In4 9.70 4.33 18.03; P11 7.53 0.06 17.69; P13 10.82 2.09 17.54; P14 7.18 4.21 17.58; P17 10.70 6.61 17.76; P21 10.70 -1.78 17.69; In25 10.76 1.98 14.94; Ga103 10.43 1.42 19.73; Cl104 9.52 3.38 20.53; Cl105 12.59 1.61 20.53; Cl106 9.52 -0.17 20.82", "the saddle": "In3 13.19 2.12 18.11; In4 9.65 4.16 18.11; P11 7.53 0.10 17.69; P13 10.77 2.01 17.38; P14 7.15 4.23 17.53; P17 10.65 6.47 17.83; P21 10.74 -1.76 17.69; In25 10.77 2.00 14.85; Ga103 10.00 0.71 19.17; Cl104 9.16 2.78 20.25; Cl105 12.23 1.03 20.26; Cl106 9.24 -0.66 20.68", "the path's end": "In3 13.23 2.18 18.39; In4 9.69 4.22 18.40; P11 7.38 0.04 17.59; P13 10.77 2.00 17.63; P14 7.22 4.23 17.56; P17 10.65 6.49 17.77; P21 10.76 -1.92 17.58; In25 10.80 2.07 15.09; Ga103 9.65 0.07 18.39; Cl104 9.35 4.04 20.74; Cl105 13.25 1.82 20.74; Cl106 9.50 -0.20 20.53"}, "notes_on_the_results": {"doubts": ["By the path's end, In3–Cl105, P11–Ga103 and P21–Ga103 formed, and Ga103–Cl105 parted too. The equation doesn't show that, and the energies include it."]}, "run_times": ["relaxations with the learned potential PET-MAD and D3(BJ) (102 atoms): 43 s on 8 vCPUs (AMD EPYC).", "search for the step's paths with the learned potential PET-MAD and D3(BJ) (106 atoms): 1,833 s on 16 vCPUs (Intel Xeon).", "r²SCAN+rVV10 relaxation in our DFT code, with the learned potential PET-MAD choosing the steps, 5 runs (102 to 106 atoms): 105 to 798 s each on 16 vCPUs (AMD EPYC, Intel Xeon).", "r²SCAN+rVV10 single point in our DFT code, with a search for lower electronic states, 8 runs (102 to 106 atoms): 181 to 556 s each on 16 vCPUs (AMD EPYC, AMD EPYC 9755, Intel Xeon, Intel Xeon 6975P-C).", "r²SCAN+rVV10 relaxation of a molecule in our DFT code, with the learned potential PET-MAD choosing the steps (4 atoms): 15 s on 8 vCPUs (AMD EPYC).", "r²SCAN+rVV10 single point of a molecule in our DFT code, with a search for lower electronic states (4 atoms): 17 s on 8 vCPUs (AMD EPYC).", "r²SCAN+rVV10 search for saddles and their ends in our DFT code, with the learned potential PET-MAD choosing the steps (106 atoms): 456 s on 16 vCPUs (AMD EPYC).", "rev-vdW-DF2 single point of a molecule in our DFT code, with a search for lower electronic states (4 atoms): 13 s on 8 vCPUs (AMD EPYC).", "RPBE single point of a molecule in our DFT code, with a search for lower electronic states (4 atoms): 8 s on 8 vCPUs (AMD EPYC).", "HSE06-D3(BJ) single point of a molecule in our DFT code, with a search for lower electronic states (4 atoms): 15 s on 8 vCPUs (AMD EPYC).", "ωB97M-V single point of a molecule in our DFT code, with a search for lower electronic states (4 atoms): 29 s on 8 vCPUs (AMD EPYC).", "rev-vdW-DF2 single point in our DFT code, with a search for lower electronic states, 2 runs (102 to 106 atoms): 119 to 225 s each on 16 vCPUs (AMD EPYC, Intel Xeon).", "RPBE single point in our DFT code, with a search for lower electronic states, 2 runs (102 to 106 atoms): 191 to 247 s each on 16 vCPUs (Intel Xeon).", "HSE06-D3(BJ) single point in our DFT code, with a search for lower electronic states, 2 runs (102 to 106 atoms): 28 to 30 s each on one H100.", "ωB97M-V single point in our DFT code, with a search for lower electronic states, 2 runs (102 to 106 atoms): 95 to 99 s each on one H100.", "rev-vdW-DF2 single points on 3 structures in our DFT code, with a search for lower electronic states (106 atoms): 755 s on 16 vCPUs (Intel Xeon).", "RPBE single points on 3 structures in our DFT code, with a search for lower electronic states (106 atoms): 346 s on 16 vCPUs (AMD EPYC).", "a run of our DFT code that needed more memory, 2 runs (106 atoms): 357 to 858 s each on 16 vCPUs (AMD EPYC).", "HSE06-D3(BJ) single points on 3 structures in our DFT code, with a search for lower electronic states (106 atoms): 1,533 s on 32 vCPUs (AMD EPYC).", "ωB97M-V single points on 3 structures in our DFT code, with a search for lower electronic states (106 atoms): 287 s on one H100.", "r²SCAN+rVV10 force constants by finite differences in our DFT code, 4 runs (102 to 106 atoms): 736 to 3,401 s each on 16 vCPUs (AMD EPYC, AMD EPYC 9755, Intel Xeon).", "r²SCAN+rVV10 force constants by finite differences in our DFT code (4 atoms): 50 s on 8 vCPUs (AMD EPYC).", "search for the lowest product with the learned potential PET-MAD and D3(BJ) (106 atoms): 304 s on 16 vCPUs (AMD EPYC)."]}